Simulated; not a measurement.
{"formula": "Rb2IrBr2Cl4", "space_group": "I4/mmm", "property": "Mössbauer parameters", "of": {"nucleus": "193Ir"}, "method": {"name": "r²SCAN+rVV10", "program": "dft", "known_error": "These runs use the DFT code's usual PAW data, as the ground state did."}, "notes": ["The hyperfine field rests on the calculated magnetic order, leaves out its orbital and dipolar parts, which can be as large, and isn't given as a value. It has hardly been tested at this nucleus, and may be several times off.", "Spin–orbit coupling is left out, which can move the gradients at and beside Ir. In our tests it moved some heavy elements' by next to nothing, and Bi's in Bi₂Se₃ by over half.", "The gradients are those of the magnetic state, whose order, uneven filling of the orbitals or slight distortion can give a site a gradient or an asymmetry that the structure's symmetry forbids.", "The gradient at Ir depends on how its open d shell is filled, which spin–orbit coupling, left out here, can change. In our tests on four salts of Fe with nearly degenerate d orbitals, the splittings were mostly 1.6 to 3 times too large.", "The remaining notes are on the crystal's structure and ground state.", "Without a U, r²SCAN+rVV10 can turn an insulating oxide or halide with moments into a metal.", "The magnetic orders were compared without spin–orbit coupling, which is strong on Ir, and can change which is lowest.", "r²SCAN+rVV10 can give a metal moments that are too large, or that the real one lacks, and can choose the wrong order."], "values": {"sites": {"Ir": {"isomer_shift_mm_per_s": -1.15, "quadrupole_splitting_mm_per_s": 2.63, "Vzz_1e21_V_per_m2": 17.1, "asymmetry": 0, "Vzz_axis": "along c (towards a neighbouring Br)", "contact_hyperfine_field_T": null}}}, "structure": {"cell": {"a": 7.179, "c": 9.563}, "sites": [["Rb", "4d", 0, 0.5, 0.25], ["Ir", "2a", 0, 0, 0], ["Br", "4e", 0, 0, 0.2571], ["Cl", "8h", 0.2304, 0.2304, 0]], "relaxed_in": "r²SCAN+rVV10", "starting_structure": "a calculated one, made by putting other elements into a structure from the Materials Project or the Crystallography Open Database and relaxing it with the learned potential PET-OMat"}, "ground_state": {"method": "r²SCAN+rVV10", "program": "dft", "energy_above_hull_meV_per_atom": 3, "magnetic_order": "ferromagnetic"}, "notes_on_the_results": {"notes": ["The parameters are for atoms at rest. Velocities are for the γ ray of 73 keV. The splitting has the sign of eQVzz, for the ground level's tabulated quadrupole moment Q of +751 mb (Stone, IAEA, INDC(NDS)-0833, 2021).", "At Ir the calculation gives a contact hyperfine field of −15.0 T, counted as positive along the crystal's net spin moment.", "By Löwdin's projections in the DFT code, Ir's d orbitals hold 7.48 electrons, and dxy + dx²−y² − (dxz + dyz)/2 − dz² is +0.13, with z along the axis of Vzz. These counts move charge from anions to cations, so they compare only between sites with like neighbours, and to about 0.03 electron. A positive imbalance makes Vzz more positive, but uneven p orbitals, which aren't counted, often outweigh it.", "The isomer shift is against Ir metal, from the density at the nucleus by a straight line that is fitted to the measured shifts of 7 sites. So few sites make the known error itself unsure, and five of them are complex ions, which we calculated in salts of our own choice.", "The remaining notes are on the crystal's structure and ground state.", "The crystal's relaxation began in space group Fmmm with 9 atoms in the primitive cell, and ended within 0.03 Å of the higher symmetry of space group I4/mmm."]}, "run_times": {"this_property": ["r²SCAN+rVV10 single point with electric field gradients (9 atoms, 12×12×12 k-mesh, spin-polarised): 92 s on 16 vCPUs (Intel Xeon).", "r²SCAN+rVV10 single point with electric field gradients on a coarser k-mesh as a check (9 atoms, 9×9×9 k-mesh, spin-polarised): 2.2 min on 4 vCPUs (Intel Xeon).", "r²SCAN+rVV10 single point (9 atoms, 384 k-points, spin-polarised): 23 s on 16 vCPUs (AMD EPYC).", "Together these used 40 vCPU-minutes."]}}